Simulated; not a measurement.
{"formula": "RbPtPaS3", "space_group": "Cmcm", "property": "refractive index and optical absorption", "method": {"name": "r²SCAN+rVV10 by independent particles, moved to HSE06's gap, without excitons, local fields, phonons or spin–orbit coupling", "program": "dft", "known_error": "In our tests on 54 crystals with direct gaps over 1.2 eV, it missed the refractive index measured below the gap by 3% on average, while Abbe numbers were about a quarter too high, and absorption near the edge was often only half the measured."}, "notes": ["If p, d or f levels of Pt and Pa form a band edge, spin–orbit coupling mixes them, which can brighten a weak or forbidden transition, though not one that parity forbids, and can shrink the spread between polarisations. r²SCAN+rVV10 misplaces the f levels of Pa, so the transitions from or to them are unreliable.", "The onsets share the error of HSE06's gap. In our three tests on gaps that end in an empty f level, HSE06 without spin–orbit coupling lay 0 to 1.1 eV above the measured optical gap.", "Coordinates of k are in the reciprocal axes of the conventional cell.", "The remaining notes are on the crystal's structure and ground state.", "Few compounds of Pa have been made, so a missing competing phase is likelier than usual.", "The ground state's two gaps alone don't show whether spin–orbit coupling has inverted the bands.", "With spin–orbit coupling a gap in r²SCAN+rVV10 is usually too narrow, unless the bands are inverted, so it needn't be nearer the real one than the gap without."], "caution": "Some of these results are doubtful; see the notes after them.", "structure": {"cell": {"a": 3.969, "b": 14.463, "c": 10.084}, "sites": [["Rb", "4c", 0, 0.2545, 0.25], ["Pt", "4c", 0, 0.5325, 0.25], ["Pa", "4a", 0, 0, 0], ["S", "4c", 0, 0.9359, 0.25], ["S", "8f", 0, 0.3762, 0.5501]], "relaxed_in": "r²SCAN+rVV10", "starting_structure": "a calculated one from the Alexandria database"}, "values": {"refractive_index_at_long_wavelengths": 2.84, "electronic_permittivity": 8.05, "refractive_index_at_589_nm": 3.63, "refractive_index_at_589_nm_by_polarisation": {"along a": 3.15, "along b": 2.68, "along c": 4.74}, "birefringence_at_long_wavelengths": 0.708, "birefringence_at_589_nm": 2.058, "abbe_number": null, "onset_of_direct_absorption_at_1_per_μm_eV": 1.63, "onset_above_band_gap_eV": 0.21, "onset_of_direct_absorption_at_10_per_μm_eV": 2.11, "direct_absorption_at_589_nm_per_μm": 8.9, "efficiency_of_an_ideal_solar_cell_0.5_μm_thick_by_direct_absorption_percent": 25.6}, "ground_state": {"method": "r²SCAN+rVV10", "program": "dft", "energy_above_hull_meV_per_atom": 10, "magnetic_order": "none"}, "notes_on_the_results": {"notes": ["Every transition is moved up by 0.68 eV, which makes the least direct gap 1.42 eV, as in HSE06. That is also its band gap.", "The transition across r²SCAN+rVV10's least direct gap, at the zone-boundary point k = (0, 1, 0), is forbidden or nearly so: its Kane energy 2|p|²/m is under 0.01 eV. The first transition at that point whose mean Kane energy is 1 eV or more lies 2.04 eV higher.", "Some polarisation reaches 1 per μm at 1.62 eV, and at 1.80 eV all of them do, a spread of 0.18 eV. By axis, it is first reached at 1.62 eV along a, 1.80 eV along b and 1.70 eV along c.", "Up to 8 eV, the mean ε₂, smoothed by 0.1 eV, has peaks of 9.3 at 2.4 eV, 6.1 at 4.1 eV, 5.8 at 5.0 eV and 6.4 at 6.1 eV.", "Light of 589 nm lies above the direct gap, so the index there is the real part of a complex one, which we haven't tested and which can change fast with the wavelength. The mean index doesn't rise from 656 nm to 486, where it is 3.23 and 2.52, so it has no Abbe number.", "Sunlight (AM1.5G) offers 32.0 mA/cm² above the band gap of 1.42 eV, of which a film 500 nm thick on a mirror, with no reflection at its front, absorbs 24.9. With only the radiative loss of a perfect absorber with that gap, a film's efficiency would be 25.6%.", "Spin–orbit coupling, which is left out, narrows the least direct gap by 0.11 eV, and may move the onsets by as much.", "The remaining notes are on the crystal's structure and ground state.", "At its size, the gap in r²SCAN+rVV10 is typically 20 to 40% too narrow, by our tests, and can be under half the real one."]}, "run_times": {"this_property": ["HSE06 single point with band energies (12 atoms, 81 k-points, bands at 5 k-points): 4.3 min on 16 vCPUs (AMD EPYC).", "r²SCAN+rVV10 single point with independent-particle optics (12 atoms, 120 k-points, 60-point k-mesh for the optics, 146 bands, k·p interpolation between the k-points): 2.0 min on 4 vCPUs (AMD EPYC).", "r²SCAN+rVV10 single point with independent-particle optics (12 atoms, 120 k-points, 1 k-point for the optics, 53 empty bands): 49 s on 4 vCPUs (AMD EPYC).", "Together these used 80 vCPU-minutes."]}}